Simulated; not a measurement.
{"formula": "ZrMo2", "space_group": "Fd-3m", "property": "relaxed structure and ground state", "method": {"name": "BLYP", "program": "dft", "in_general": "The crystal is relaxed with density functional theory in a plane-wave PAW code, using BLYP, a GGA functional, with spin. DFT starts from a learned potential's guess (PET-MAD or PET-OMat) where that lies near the starting structure, and from the starting structure too where the guess goes far. A few collinear magnetic orders are tried wherever a moment survives, and the relaxation keeps the starting symmetry unless such an order lowers it. All this is at 0 K, for perfectly ordered crystals, without zero-point energy, spin–orbit coupling, a Hubbard U or long-range dispersion forces."}, "values": {"volume_Å3_per_atom": 19.03, "density_g_per_cm3": 8.23, "formation_energy_eV_per_atom": -0.16, "band_gap_eV": 0.0, "magnetic_order": "none"}, "structure": {"origin_choice": 2, "cell": {"a": 7.701}, "sites": [["Zr", "8a", 0.125, 0.125, 0.125], ["Mo", "16d", 0.5, 0.5, 0.5]], "relaxed_in": "BLYP", "starting_structure": "a measured one from the Crystallography Open Database", "before_relaxation": {"space_group": "Fd-3m", "origin_choice": 2, "cell": {"a": 7.587}, "sites": [["Zr", "8a", 0.125, 0.125, 0.125], ["Mo", "16d", 0.5, 0.5, 0.5]]}}, "measured": ["Measured at an unlisted temperature: a = 7.587 Å (Rapp, Journal of the Less-Common Metals 21, 27, 1970; COD 1522745). The relaxed volume is 4.6% larger."], "notes_on_the_results": {"notes": ["Relaxed ZrMo₂: space group Fd-3m, 6 atoms in the primitive cell, 19.03 Å³ per atom, 8.23 g/cm³", "Neighbours: Zr has 12 Mo at 3.19 Å and 4 Zr at 3.33 Å. Mo has 6 Mo at 2.72 Å and 6 Zr at 3.19 Å [icosahedron].", "Formation energy: −0.160 eV per atom, from hcp Zr (space group P6_3/mmc) and bcc Mo (space group Im-3m).", "Magnetism: no moments. No lower state came from starting with parallel spins.", "Band gap (BLYP): none, so it is a metal. The density of states at the Fermi level, averaged over about 0.1 eV, is 0.58 per eV per atom."]}, "run_times": {"this_calculation": ["BLYP single point, 5 runs (6 atoms): from 2 s (7×7×7 k-mesh, light settings) to 4 s (7×7×7 k-mesh, spin-polarised, light settings) on 4 vCPUs, summing to 14 s.", "BLYP relaxation (6 atoms, 7×7×7 k-mesh, 6 steps): 7 s on 4 vCPUs (AMD EPYC).", "BLYP single point with band energies (6 atoms, 7×7×7 k-mesh, bands at 72 k-points): 4 s on 4 vCPUs (AMD EPYC).", "Together these used 1.7 vCPU-minutes."]}}